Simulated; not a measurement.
{"formula": "LaGaOS2", "space_group": "Pbcm", "property": "point defect", "of": {"defect": "N on O's site"}, "method": {"name": "HSE06 supercell at one k-point, with the atoms held where r²SCAN left them after a search in PBEsol, and corrected for its size", "program": "VASP 6.6.1, with our DFT code for the band gap and the permittivities, and pydefect 0.10.1 for the correction", "known_error": "Only two deep acceptors' levels were checked, which were 0.06 and 0.13 eV deeper than measured; it binds localised holes less deeply than our study in r²SCAN, by up to 2 eV in the widest gaps."}, "notes": ["Charges from +1 to −1 were calculated, in a supercell of 80 atoms whose images lie 11.6 Å apart. There, at one mean-value k-point, away from Γ, VASP relaxed ten defect structures with PBEsol, and then, with r²SCAN, the best at each charge that the defect held. A relaxation stops, often at its first step in the second functional, once it is predicted to gain under 4 meV more in the first or 8 meV in the second, and that gain is counted. One that runs out of steps may have up to 50 meV left. The size correction (after Kumagai and Oba) uses a static permittivity of 16 to 33 by axis.", "Only the nearest neighbours are listed, so longer bonds may be left out.", "The remaining notes are on the crystal's structure and ground state.", "A real form can lie above another if it is made at high pressure or temperature. DFT can also misrank two forms, as r²SCAN puts rutile above anatase, and hcp Co above bcc.", "The gap in r²SCAN is typically 20 to 30% too narrow, by our tests."], "caution": "Some of these results are doubtful; see the notes after them.", "values": {"host_band_gap_eV": 3.04, "stable_charges": [0, -1], "further_charges_may_be_stable": true, "transition_levels": [{"charges": "0/-1", "above_valence_band_eV": 0.37, "below_conduction_band_eV": 2.67}]}, "structure": {"cell": {"a": 5.791, "b": 11.51, "c": 5.574}, "sites": [["La", "4d", 0.1501, 0.1075, 0.25], ["Ga", "4d", 0.4815, 0.8351, 0.25], ["O", "4c", 0.3758, 0.25, 0], ["S", "4d", 0.0999, 0.8452, 0.25], ["S", "4d", 0.3427, 0.5096, 0.25]], "relaxed_in": "r²SCAN", "starting_structure": "a calculated one from the Materials Project"}, "ground_state": {"method": "r²SCAN", "program": "our DFT code", "energy_above_hull_meV_per_atom": 13, "magnetic_order": "none"}, "notes_on_the_results": {"notes": ["VASP then ran HSE06 on two of the defect's structures and on the perfect cell, with the atoms held. Those are the states that were stable in r²SCAN or might become so, and the hybrid hasn't tested any other charge. The valence-band top is the perfect cell's highest level, moved by r²SCAN's step from its k-point to the true top, and the gap of 3.0 eV is HSE06's by our DFT code.", "As the Fermi level rises through the gap, the defect's charge goes from 0 to −1. (0/−1) lies 0.37 eV above the valence-band top and 2.67 eV below the conduction-band bottom. No positive state was found to be stable in the gap (but no starting structure put a second hole into the first one's distortion).", "Counting from the valence-band top, the study from r²SCAN's energies, in the same gap, has (0/−1) at 0.49 eV. That study's energy at a charge of 0 isn't plain r²SCAN's, whose self-interaction tends to spread a carrier. The trapped hole's energy is taken from its orbital, as calculated in the same structure without that carrier.", "At a charge of −1, it has 2 Ga at 1.87 Å and 2 La at 2.40 Å, where O had 2 Ga at 1.89 Å and 2 La at 2.52 Å. At a charge of 0, with one unpaired electron and 82% of the atoms' spin on two S, it has 2 Ga at 1.87 Å and 2 La at 2.40 Å, where O had 2 Ga at 1.89 Å and 2 La at 2.52 Å.", "With self-interaction taken out, the study in r²SCAN traps a hole 0.49 eV from the valence-band top, at a charge of 0. Methods can differ by half an eV or more on such a carrier, even on one structure.", "Much of the conduction-band bottom lies on La, whose 4f levels r²SCAN misplaces, so the defect's levels are less sure than usual.", "HSE06 often makes so wide a gap too narrow, by a few tenths of an eV or, in the widest, by over 2 eV, so levels may lie further from one edge or both than is given, and one just inside the true gap may be missed.", "The remaining notes are on the crystal's structure and ground state.", "The crystal lies 13 meV per atom above another structure of this formula, one built by analogy with a form of LaGaOSe₂, in space group Pca2_1."]}, "run_times": {"this_property": ["Our DFT code, r²SCAN single point (20 atoms, 24 k-points): 19 s on 4 vCPUs (Intel Xeon).", "Our DFT code, HSE06 single point with band energies (20 atoms, 24 k-points, bands at 3 k-points): 2.1 min on 16 vCPUs (AMD EPYC).", "Our DFT code, r²SCAN single point with band energies (20 atoms, 64 k-points, bands at 4 k-points): 35 s on 4 vCPUs (Intel Xeon).", "Our DFT code, r²SCAN DFPT Γ-point phonons, permittivity and Born charges with their ground state (20 atoms, 48 k-points, further k-points of its own for the field's response): 75 s on 16 vCPUs (AMD EPYC).", "pydefect, finite-size charge corrections, 17 runs: 2 to 4 s each on 4 vCPUs, summing to 46 s.", "Its runs, timed or not, include those on the perfect crystal, and the semilocal search for the defect's structures."]}}